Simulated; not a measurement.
{"formula": "BaPdCr2O8", "space_group": "P-3", "property": "refractive index and optical absorption", "method": {"name": "r²SCAN by independent particles, moved to HSE06's gap, without excitons, local fields, phonons or spin–orbit coupling", "program": "dft", "known_error": "We have no test on magnets, and in our tests on 54 other crystals with direct gaps over 1.2 eV, it missed the refractive index measured below the gap by 3% on average."}, "notes": ["In a magnet one shift for all transitions is crude, and those within an ion's own shell, which colour many such crystals, are missing.", "The onsets share the error of HSE06's gap. In our one test on a magnet of a 4d or 5d metal HSE06's gap was about 2 eV wider than the measured one, and in 44 magnetic insulators of 3d metals it missed by 0.7 eV on average.", "The remaining notes are on the crystal's structure and ground state.", "r²SCAN can choose the wrong magnetic order, or give one to a crystal that really has none."], "caution": "The crystal's structure or ground state is in some doubt; see the notes after the results.", "structure": {"cell": {"a": 5.247, "c": 7.489}, "sites": [["Ba", "1a", 0, 0, 0], ["Pd", "1b", 0, 0, 0.5], ["Cr", "2d", "1/3", "2/3", 0.2526], ["O", "2d", "1/3", "2/3", 0.0343], ["O", "6g", 0.0697, 0.3399, 0.3181]], "relaxed_in": "r²SCAN", "starting_structure": "a calculated one from the Alexandria database"}, "values": {"refractive_index_at_long_wavelengths": 2.31, "electronic_permittivity": 5.36, "refractive_index_at_589_nm": 2.54, "refractive_index_at_589_nm_by_polarisation": {"across c": 2.6, "along c": 2.41}, "birefringence_at_long_wavelengths": 0.103, "birefringence_at_589_nm": 0.196, "abbe_number": null, "onset_of_direct_absorption_at_1_per_μm_eV": 2.77, "onset_above_band_gap_eV": 0.46, "onset_of_direct_absorption_at_10_per_μm_eV": 2.84, "direct_absorption_at_589_nm_per_μm": 0, "efficiency_of_an_ideal_solar_cell_0.5_μm_thick_by_direct_absorption_percent": 6.0}, "ground_state": {"method": "r²SCAN", "program": "dft", "energy_above_hull_meV_per_atom": 40, "magnetic_order": "ferromagnetic", "kind_of_order_is_decided_in_this_method": false}, "notes_on_the_results": {"notes": ["Every transition is moved up by 1.08 eV, which makes the least direct gap 2.77 eV, as in HSE06. The band gap in HSE06 is 2.31 eV, and without a phonon or the flip of a spin nothing is absorbed between the two.", "The transition across r²SCAN's least direct gap, at L, is weak: its Kane energy 2|p|²/m is 0.14 eV, as a mean over polarisations (0.19 across c and 0.05 along c). The first transition at that point whose mean Kane energy is 1 eV or more lies 1.99 eV higher. But absorption is strong just above that gap, so the transition across the least direct gap doesn't describe the edge.", "The polarisations' onsets lie close together: their spread, from where one reaches 1 per μm to where all do, is 0.02 eV.", "Up to 10 eV, the mean ε₂, smoothed by 0.1 eV, has 6 peaks, of which the lowest in energy and the most prominent are 7.6 at 3.1 eV, 8.0 at 4.9 eV, 5.8 at 5.8 eV and 5.2 at 7.4 eV.", "The mean index rises by 0.2948 from 656 to 486 nm, for an Abbe number of 5.2, which doesn't count, since with the flip of a spin the crystal could absorb some of that light across its band gap.", "Sunlight (AM1.5G) offers 8.8 mA/cm² above the band gap of 2.31 eV, of which a film 500 nm thick on a mirror, with no reflection at its front, absorbs 3.3 by direct transitions. With only the radiative loss of a perfect absorber with that gap, a film's efficiency would be 6.0%.", "The remaining notes are on the crystal's structure and ground state.", "The magnetic order is undecided, since the lowest states are too close to rank with confidence.", "The gap depends on the order: in r²SCAN and on the same k-points, another state, with opposed spins and no net moment, has a gap that is 0.06 eV wider.", "Without a U, the gap in r²SCAN of a compound with moments on an open d shell can be several times too narrow."]}, "run_times": {"this_property": ["HSE06 single point with band energies (12 atoms, 48 k-points, bands at 4 k-points, spin-polarised): 26 s on 16 vCPUs (AMD EPYC).", "r²SCAN single point with independent-particle optics, 2 runs (12 atoms, 192 k-points, spin-polarised): 21 s (1 k-point for the optics, 38 empty bands) and 2.4 min (58 empty bands, k·p interpolation between the k-points) on 16 vCPUs (AMD EPYC).", "Together these used 51 vCPU-minutes."]}}